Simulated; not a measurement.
{"formula": "InCr2VO6", "space_group": "R3", "property": "lattice thermal conductivity", "of": {"temperature_K": 600}, "method": {"name": "the phonons' Boltzmann equation with three-phonon, four-phonon and isotope scattering but none by spins, and wave-like tunnelling between branches, on forces from r²SCAN+U", "program": "The DFT code, phono3py 4.13 and FourPhonon 1.3, with our own scripts for the force constants", "known_error": "In our test of r²SCAN near 300 K on 44 crystals that are bonded in three dimensions, it lay typically 13% above single crystals' measured values and 50% above polycrystals', and one in ten was off by a factor of 2. None of those was a metal or a magnet, or held hydrogen."}, "notes": ["The crystal is taken as perfectly ordered, and any mixing of its elements on one kind of site, as in a solid solution, would usually lower the conductivity, and greatly if their masses differ widely.", "The conductivity is a mean over directions, for the perfect lattice as it is at 0 K, whether or not that survives to this temperature.", "The force constants were fitted to the forces in 70 randomly displaced supercells, with Born charges found by perturbation theory with PBEsol+U, on the crystal as relaxed in that, with a U of 2.8 eV on Cr and 2.4 eV on V.", "The forces are those of the antiferromagnetic state that was calculated, at 0 K. Heat that the spins carry is left out, and so is their scattering of phonons. That scattering would lower the lattice's part, above all where the spins are disordered. In our test at 300 K, MnF₂, MnO and MnTe, and NiO and Fe₂O₃ with a U, came out at 0.7 to 1.4 times their measured conductivities, but Cr₂O₃ at 3.4 times.", "The strongest bonds set the cubic forces' share, which says little of a loosely held atom.", "The carriers' medians are weighted by the heat that each mode carries, and that of the free path needn't be the product of the other two. These medians follow whichever modes still carry the heat, so more scattering can raise them.", "Branches are counted from the lowest at each wavevector.", "The phonons' mesh has 1,089 wavevectors, and a listed mode's share of the heat is that of all its equivalent wavevectors together. The modes nearest Γ also stand for the longer waves that the mesh misses, so their shares, and those of the lowest frequencies, depend on the mesh.", "Tunnelling between branches is in the conductivity, and is left out of the shares of the heat and of the medians.", "An element's sites are numbered in the order in which the structure lists them.", "The heat capacity and the diffusivity too are the vibrations' alone.", "Wavevectors q are in the reciprocal axes of the conventional cell.", "The remaining notes are on the crystal's structure and ground state.", "In our tests on oxides, the gap in r²SCAN with a U missed measured ones by 0.5 eV on average, and was about as often too wide as too narrow.", "r²SCAN+U can choose the wrong magnetic order, or give one to a crystal that really has none."], "values": {"conductivity_W_per_m_K": 5.4, "conductivity_by_axis_W_per_m_K": {"a": 5.3, "b": 5.3, "c": 5.6}, "isotopically_pure_conductivity_W_per_m_K": 5.4, "conductivity_in_100_nm_grains_W_per_m_K": 3.7, "frequency_below_which_heat_is_carried_in_100_nm_grains_cm-1": {"50%": 90, "90%": 268}, "percent_of_heat_by_the_lowest_three_branches_in_100_nm_grains": 81, "lattice_thermal_diffusivity_mm2_per_s": 1.5, "isochoric_heat_capacity_MJ_per_m3_K": 3.63, "heat_carriers": {"median_free_path_nm": 37, "median_speed_km_per_s": 3.7, "median_lifetime_ps": 8.3, "percent_of_heat_capacity_that_carries_half_the_heat": 0.34}, "frequency_below_which_heat_is_carried_cm-1": {"50%": 73, "90%": 217}, "percent_of_heat_by_frequency_cm-1": {"0 to 50": 23, "50 to 100": 48, "100 to 150": 16, "150 to 200": 1, "200 to 250": 3, "250 to 300": 3, "300 to 350": 2, "over 350": 3}, "percent_of_heat_by_branch": {"1": 32, "2": 24, "3": 31, "4": 1, "5": 1, "6": 1, "7 to 30": 10}, "modes_that_carry_the_most_heat": [{"branch": 3, "at": "q = (1/11, 0, 0)", "equivalent_wavevectors": 6, "frequency_cm-1": 53, "speed_km_per_s": 7.7, "lifetime_ps": 22, "percent_of_heat": 9.3}, {"branch": 3, "at": "q = (0, 0, 1/3)", "equivalent_wavevectors": 2, "frequency_cm-1": 56, "speed_km_per_s": 6.7, "lifetime_ps": 33, "percent_of_heat": 5.0}, {"branch": 1, "at": "q = (0, 1/11, 1/3)", "equivalent_wavevectors": 6, "frequency_cm-1": 39, "speed_km_per_s": 3.7, "lifetime_ps": 45, "percent_of_heat": 4.5}, {"branch": 1, "at": "q = (1/11, 0, 0)", "equivalent_wavevectors": 6, "frequency_cm-1": 27, "speed_km_per_s": 3.9, "lifetime_ps": 31, "percent_of_heat": 3.5}, {"branch": 1, "at": "q = (1/11, 0, 1/3)", "equivalent_wavevectors": 6, "frequency_cm-1": 39, "speed_km_per_s": 3.6, "lifetime_ps": 36, "percent_of_heat": 3.5}, {"branch": 2, "at": "q = (1/11, 0, 0)", "equivalent_wavevectors": 6, "frequency_cm-1": 29, "speed_km_per_s": 4.2, "lifetime_ps": 26, "percent_of_heat": 3.3}, {"branch": 3, "at": "q = (1/11, 0, 1/3)", "equivalent_wavevectors": 6, "frequency_cm-1": 78, "speed_km_per_s": 7.0, "lifetime_ps": 8.4, "percent_of_heat": 3.0}, {"branch": 3, "at": "q = (1/11, 1/11, 0)", "equivalent_wavevectors": 6, "frequency_cm-1": 91, "speed_km_per_s": 7.2, "lifetime_ps": 9.6, "percent_of_heat": 2.9}], "heat_capacity_weighted_anharmonic_linewidth_percent_of_frequency": 2.8, "cubic_forces_at_classical_thermal_displacements_percent_of_harmonic": 21, "four_phonon_percent_of_heat_carrying_phonons_scattering": 5, "tunnelling_percent_of_conductivity": 10}, "structure": {"cell": {"a": 5.143, "c": 13.78}, "sites": [["In", "3a", 0, 0, 0], ["Cr", "3a", 0, 0, 0.2084], ["Cr", "3a", 0, 0, 0.7143], ["V", "3a", 0, 0, 0.5104], ["O", "9b", 0.0306, 0.3488, 0.7843], ["O", "9b", 0.0584, 0.6983, 0.2796]], "relaxed_in": "r²SCAN+U (U = 1 eV on Cr and 1 eV on V)", "starting_structure": "a calculated one from the Alexandria database"}, "ground_state": {"method": "r²SCAN+U", "program": "dft", "energy_above_hull_meV_per_atom": 40, "magnetic_order": "antiferromagnetic"}, "notes_on_the_results": {"notes": ["The conductivity would be 5% higher without four-phonon scattering, and unchanged in the relaxation-time approximation.", "Our own correction for the longest sound waves, which phono3py's mesh samples poorly, gives 15% of the conductivity.", "The grains' walls are taken to scatter every phonon. The conductivity in grains includes 0.52 W/(m K) of tunnelling, which was calculated again with the walls' scattering added to the modes' widths.", "Tunnelling isn't calculated again for the mean values without four-phonon scattering and with one isotope of each element, but is held at 0.51 W/(m K).", "By the fitted force constants, the lowest optical mode at Γ is 167 cm⁻¹, moving the atoms mostly along c, with 60% of its kinetic energy on In, 20% on Cr (20% on Cr2) and 11% on O; and the lowest mode of the waves that double the cell, at q = (0, 1/2, 1), is 109 cm⁻¹, with 71% of its kinetic energy on In, 12% on Cr and 12% on O. A mode can be low because its atoms are heavy, so these shares needn't show which atom is held most loosely.", "A separate calculation of its harmonic spectrum, by frozen waves, found no imaginary mode at its own wavevectors."]}, "run_times": {"this_property": ["Drawing of randomly displaced supercells: 3 s on 4 vCPUs (Intel Xeon).", "r²SCAN+U single point, 74 runs (spin-polarised): from 23 s (60 atoms, 2×2×2 k-mesh) to 3.8 min (100 atoms, 16 k-points) on 16 vCPUs, summing to 1.8 h.", "PBEsol+U single point, 4 runs (20 atoms, spin-polarised): from 9 s (32 k-points, light settings) to 11 s (49 k-points) on 4 vCPUs (AMD EPYC), summing to 41 s.", "PBEsol+U single point (20 atoms, 242 k-points, spin-polarised): 15 s on 16 vCPUs (AMD EPYC).", "PBEsol+U search for the lowest filling of the orbitals, 2 runs (20 atoms, 16 k-points, spin-polarised, light settings): 6 s to 1.9 min each on 4 vCPUs (AMD EPYC).", "PBEsol+U relaxation (20 atoms, 49 k-points, spin-polarised, 5 steps): 11 s on 16 vCPUs (AMD EPYC).", "PBEsol+U single point with band energies, 3 runs (20 atoms, 242 k-points, spin-polarised): from 13 s (bands at 7 k-points) to 19 s (bands at 47 k-points) on 16 vCPUs (AMD EPYC), summing to 49 s.", "PBEsol+U DFPT permittivity and Born charges with their ground state (20 atoms, 81 k-points, further k-points of its own for the field's response, spin-polarised): 28 s on 16 vCPUs (AMD EPYC).", "phono3py and FourPhonon, phonon Boltzmann transport with three-phonon scattering and randomly sampled four-phonon processes, after a fit of force constants to given forces (10 atoms, 1,089 three-phonon q-points): 4.0 min on 16 vCPUs (AMD EPYC).", "Together these used 31 vCPU-hours."]}}